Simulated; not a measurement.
{"formula": "V2CrMn3", "space_group": "P4/mmm", "property": "magnetocrystalline anisotropy and orbital moments", "method": {"name": "r²SCAN with spin–orbit coupling, in the projected form, by second variation, summed by tetrahedra", "program": "dft", "known_error": "On 20 ferromagnetic metals in our tests, given their measured structures and orders, it had the measured easy direction for 16 and the anisotropy constant within a factor of two for 10, but another order can reverse its sign. r²SCAN has no unique form for spins that can tilt. On 60 random magnets with small cells, in the DFT code but with smearing, older PAW data and coarser k-meshes, the spin–orbit part in its multicollinear form, which we trust less, differed from the projected form's by a median of 21%, and had the other sign for 6. In the projected form, second variation came within 10% of self-consistent runs for 56 of the 58 of those that had both."}, "notes": ["The anisotropy is for 0 K, and includes the dipolar energy. We haven't tested the orbital moments against measurements.", "The remaining notes are on the crystal's structure and ground state.", "r²SCAN can give a metal moments that are too large, or that the real one lacks, and can choose the wrong order.", "r²SCAN's large moments on V or Mn made several metals' volumes over 5% too large in our tests."], "structure": {"cell": {"a": 3.012, "c": 9.044}, "sites": [["V", "2g", 0, 0, 0.3331], ["Cr", "1a", 0, 0, 0], ["Mn", "1d", 0.5, 0.5, 0.5], ["Mn", "2h", 0.5, 0.5, 0.1712]], "relaxed_in": "r²SCAN", "starting_structure": "a calculated one from the Alexandria database"}, "values": {"anisotropy_constant_MJ_per_m3": 0.061, "anisotropy_energy_meV_per_magnetic_atom": 0.0052, "easy_axis": "c", "direction_is_clear_of_the_k_point_error": true, "spin_magnetisation_T": 0.15, "orbital_moments_μB": {"spins along c": {"V": -0.023, "Cr": -0.015, "Mn1": 0.009, "Mn2": 0.009}, "spins along a": {"V": -0.023, "Cr": -0.015, "Mn1": 0.009, "Mn2": 0.009}}}, "ground_state": {"method": "r²SCAN", "program": "dft", "energy_above_hull_meV_per_atom": 0, "magnetic_order": "ferrimagnetic"}, "notes_on_the_results": {"notes": ["In the calculated order, spins are opposed in all of the Mn2–V pairs at 2.58 Å and in all of the Mn1–V pairs at 2.61 Å. An element's sites are numbered as they come in the structure. The real crystal's pattern can be another.", "Spin–orbit coupling is added to the collinear state by second variation. In r²SCAN the spin moments within atomic spheres are V −2.11, Cr −2.99, Mn1 2.98, Mn2 3.21 μB. The magnetic atoms are taken to be those of V, Cr, Mn1 and Mn2.", "The easy axis is c. Spins at right angles to it, along a, cost 0.0052 meV per magnetic atom more, so K = 0.061 MJ/m³, to within about 0.004 from the k-points and how they are summed.", "In meV per magnetic atom, the energy along a less that along c is made of +0.0055 from spin–orbit coupling in second variation with smearing, +0.0006 from removing the smearing and −0.0009 from the dipolar fields between the atoms (without a sample's shape). Half the change in each element's spin–orbit energy is V +0.0033, Cr +0.0004, Mn +0.0019. That splits what two elements cause together equally between them, and would add up to the first part if second order were exact.", "Orbital moments are means over a site's atoms, projected on orthogonalised (Löwdin) atomic orbitals, in second variation, and positive where parallel to the atom's spin.", "The anisotropy field 2|K|/M would be 1.05 T and the hardness 1.89, but no field, magnetic hardness or energy product is given as a value where μ₀M is under 0.2 T.", "The dipolar part is summed over the spin density of the run without spin–orbit coupling. It leaves out each atom's field on itself, taking an atom to be all the points that lie nearest to it. With touching spheres as the atoms, it would be −0.0007 meV per magnetic atom, in place of −0.0009.", "In its projected form, r²SCAN sees the spin density only along the direction that is being tested, so a tilt of the spins away from that direction has no exchange field.", "The finest k-mesh has 3,456 points. The directions' energies are summed on it by tetrahedra, which have no smearing but converge more slowly with the k-mesh. The density, the spin and orbital moments and the elements' shares have a Gaussian smearing of 0.1 eV. The PAW data and the cutoff, of 528 eV, are the defaults of the DFT code."]}, "run_times": {"this_property": ["r²SCAN single point (6 atoms, 432 k-points, spin-polarised): 21 s on 4 vCPUs (Intel Xeon).", "NumPy and SciPy, dipolar sum over the spin density: 4 s on 4 vCPUs (Intel Xeon).", "r²SCAN single point with force-theorem magnetic anisotropy, continued from the converged state (6 atoms, 432 k-points, 3,456-point k-mesh for the non-self-consistent bands, spin-polarised): 2.9 min on 4 vCPUs (Intel Xeon).", "Together these used 13 vCPU-minutes."]}}